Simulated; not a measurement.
{"formula": "CsPdRhF6", "space_group": "Imma", "property": "relaxed structure and formation energy", "method": {"name": "r²SCAN", "program": "dft", "known_error": "On oxides and halides in our tests, it missed measured formation enthalpies by 0.07 eV per atom and volumes by 1% on average. Its competing phases and elements may have used any of our builds. Put on one zero, their energies agreed within 0.13 meV per atom in nine of ten, but about one magnetic run in fifty ended in another state."}, "notes": ["The hull is built from a list of measured and predicted phases of these elements, in the same method. Most of those were relaxed by a learned potential and then loosely by DFT, which in a few left the potential's cell as it was.", "In our tests the cohesive energies of 22 transition metals missed by 0.4 eV per atom on average, and a compound carries its elements' errors in proportion.", "A label such as F1 counts that element's sites, in the structure's order.", "The formation energy is relative to bcc Cs, fcc Pd (ferromagnetic in r²SCAN, unlike the real metal; the moments lower that metal by about 10 meV per Pd atom), fcc Rh and F₂ molecules.", "Our list of phases has no other structure of this formula, so none was compared.", "r²SCAN can choose the wrong magnetic order, or give one to a crystal that really has none."], "caution": "Some of these results are doubtful; see the notes after them.", "structure": {"cell": {"a": 7.479, "b": 7.64, "c": 10.661}, "sites": [["Cs", "4e", 0, 0.25, 0.6212], ["Pd", "4a", 0, 0, 0], ["Rh", "4c", 0.25, 0.25, 0.25], ["F", "4e", 0, 0.25, 0.313], ["F", "4e", 0, 0.25, 0.9102], ["F", "16j", 0.22, 0.0618, 0.1248]], "relaxed_in": "r²SCAN", "before_relaxation": {"source": "a calculated one from the Alexandria database", "space_group": "Imma", "cell": {"a": 7.595, "b": 7.688, "c": 10.909}, "sites": [["Cs", "4e", 0, 0.25, 0.624], ["Pd", "4a", 0, 0, 0], ["Rh", "4c", 0.25, 0.25, 0.25], ["F", "4e", 0, 0.25, 0.3141], ["F", "4e", 0, 0.25, 0.9077], ["F", "16j", 0.2183, 0.06, 0.1256]]}}, "values": {"formation_energy_eV_per_atom": -2.013, "energy_above_hull_meV_per_atom": 0, "cohesive_energy_eV_per_atom": 3.74, "band_gap_eV": 1.46, "gap_is_direct": false, "least_direct_gap_eV": 1.48, "density_g_per_cm3": 4.98, "volume_Å3_per_atom": 16.92, "magnetic_order": "antiferromagnetic", "kind_of_order_is_decided_in_this_method": true, "net_moment_μB_per_formula_unit": 0.0, "dimensions_of_bonding": 3, "is_polar": false, "nearest_neighbours_Å": {"Rh–F": 1.97, "Pd–F": 2.14, "Cs–F": 3.08}, "neighbours": {"Cs": "6 F (1 at 3.08, 4 at 3.17 and 1 at 3.29 Å) [6 more F at 3.65 to 3.75 Å]", "Pd": "6 F (2 at 2.14 and 4 at 2.17 Å) [PdF₆ octahedron, angles 81 to 99°]", "Rh": "6 F (4 at 1.97 and 2 at 1.99 Å) [RhF₆ octahedron, angles 83 to 97°]", "F1": "2 Rh at 1.99 Å (140° apart) and 1 Cs at 3.29 Å", "F2": "2 Pd at 2.14 Å (127° apart) and 1 Cs at 3.08 Å", "F3": "1 Rh at 1.97 Å, 1 Pd at 2.17 Å (Rh–F–Pd 131°) and 1 Cs at 3.17 Å"}, "shortest_distances_of_other_pairs_Å": {"Rh–Rh": 3.74, "Pd–Rh": 3.77, "Pd–Pd": 3.82}, "lowest_mixture_of_other_formulas": [{"formula": "CsPd2F5", "space_group": "Imma", "share_of_atoms": 0.381, "formation_energy_eV_per_atom": -1.878, "structure_is_from": "the Materials Project"}, {"formula": "RhF3", "space_group": "R-3c", "share_of_atoms": 0.318, "formation_energy_eV_per_atom": -1.811, "structure_is_from": "the Materials Project"}, {"formula": "Cs2RhF6", "space_group": "P-3m1", "share_of_atoms": 0.286, "formation_energy_eV_per_atom": -2.474, "structure_is_from": "the Materials Project"}, {"formula": "Pd", "share_of_atoms": 0.016}], "energy_above_that_mixture_meV_per_atom": -16}, "measured": ["Measured on CsRhPdF6 (cubic, Fd-3m): density 5.02 g/cm³ (X-ray)."], "notes_on_the_results": {"notes": ["DFT reaches this structure both by itself and after a learned potential has taken the relaxation's first steps. No distortion of lower symmetry was looked for, except any that an order of spins or orbitals brings, so the crystal may be unstable against one.", "Through its 6 F, Pd shares corners with 2 Pd (Pd–F–Pd 127°) and 4 Rh. Through its 6 F, Rh shares corners with 4 Pd and 2 Rh (Rh–F–Rh 140°). That count leaves out Cs.", "The band gap is indirect, from Γ to the zone-boundary point k = (0, 0.5, 0.5). The least direct gap lies at Γ. Here k is in the reciprocal axes of the conventional cell.", "Without a U, the gap in r²SCAN of a compound with moments on an open d shell can be several times too narrow."]}, "run_times": {"relaxation_and_ground_state": ["The learned potential PET-MAD, first guess at the structure, which DFT may not use (18 atoms): 11 s on 4 vCPUs (AMD EPYC).", "r²SCAN single point, 9 runs: from 8 s (18 atoms, 3×3×3 k-mesh, light settings) to 41 s (36 atoms, 16 k-points, spin-polarised, light settings) on 4 vCPUs (Intel Xeon), summing to 3.1 min.", "r²SCAN single point, 6 runs (spin-polarised): from 14 s to 22 s (both of those: 18 atoms, 5×5×5 k-mesh) on 16 vCPUs (Intel Xeon), summing to 1.8 min.", "r²SCAN relaxation, 3 runs (18 atoms, spin-polarised): from 10 s (3×3×3 k-mesh, 5 steps) to 21 s (72 k-points, 7 steps) on 16 vCPUs, summing to 44 s.", "r²SCAN single point with band energies, 2 runs (18 atoms, 5×5×5 k-mesh, spin-polarised): 17 s (bands at 35 k-points) and 25 s (bands at 79 k-points) on 16 vCPUs (Intel Xeon).", "Together these used 64 vCPU-minutes."]}}